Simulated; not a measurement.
{"formula": "GaAlAs2", "space_group": "I-42d", "property": "surface energy and band edges", "of": {"face": "(1 0 1)", "termination": "half a plane of As, with Ga at 0.63 Å, As at 1.27 Å and Al at 1.90 Å beneath it as cut"}, "method": {"name": "r²SCAN on a slab, with HSE06 for the band edges that are marked so", "program": "dft", "known_error": "In our tests on ten faces, ionisation energies were on average 0.4 eV off in HSE06 and 0.8 in r²SCAN, and up to 1.1 and 1.7 too low (MgO), and seven faces' affinities 0.3 and 0.4 eV off on average, and up to 0.9 and 1.2; the surface energy is untested."}, "notes": ["The band edges are the crystal's own, and leave out the face's states in the gap.", "The cut leaves half of one plane on each side, and a face that ends in a whole plane can have very different values.", "The cut breaks 8.3 Ga–As (2.46 Å) and 2.8 Al–As (2.46 Å) bonds per nm², for the two new faces together.", "The slab is bare and stoichiometric. A learned potential (PET-OMat) chose its cut and starting positions, from which r²SCAN relaxed it, with its middle held. A reconstruction may have been missed.", "The remaining notes are on the crystal's structure and ground state.", "The gap in r²SCAN is typically 20 to 30% too narrow, by our tests."], "caution": "Some of these results are doubtful; see the notes after them.", "values": {"surface_energy_J_per_m2": 1.05, "ionisation_energy_eV": 5.18, "electron_affinity_eV": 3.38, "ionisation_energy_hse06_eV": 5.33, "electron_affinity_hse06_eV": 3.25, "gap_at_face_eV": 1.13, "empty_surface_states_below_conduction_bottom_eV": 0.67, "tensile_surface_stress_averaged_over_directions_N_per_m": 1.9, "outer_atoms_move_out_from_slab_middle_A": {"As": -0.21}}, "structure": {"cell": {"a": 5.672, "c": 11.349}, "sites": [["Ga", "4a", 0, 0, 0], ["Al", "4b", 0, 0, 0.5], ["As", "8d", 0.2501, 0.25, 0.125]], "relaxed_in": "r²SCAN", "starting_structure": "a calculated one from the Alexandria database", "slab": {"atoms": 64, "thickness_A": 20.3, "surface_cell": {"a": 5.67, "b": 12.69, "gamma": 90.0}}}, "ground_state": {"method": "r²SCAN", "program": "dft", "energy_above_hull_meV_per_atom": 4, "magnetic_order": "none"}, "notes_on_the_results": {"notes": ["Relaxing forms new As–As bonds of 2.62 Å.", "It moves Ga atoms by up to 1.4 Å, so the values are of a face that has rearranged, and may no longer end as it was cut."]}, "run_times": {"this_property": ["The learned potential PET-OMat, first guess at the structure, which DFT may not use (8 atoms): 11 s on 4 vCPUs (AMD EPYC).", "The learned potential PET-OMat, screening and relaxations of candidate slabs, 3 runs (at most 128 atoms): from 22 s (1 face) to 4.3 min (13 faces) on 16 vCPUs (Intel Xeon), summing to 5.5 min.", "r²SCAN relaxation in a fixed cell, 6 runs (cell with vacuum): from 26 s (24 atoms, 9 k-points, 4 steps) to 89 s (64 atoms, 6 k-points, 8 steps) on 16 vCPUs (AMD EPYC), summing to 5.2 min.", "r²SCAN single point, 7 runs: from 9 s (8 atoms, 54 k-points) to 53 s (48 atoms, 3 k-points, cell with vacuum) on 4 vCPUs (AMD EPYC), summing to 3.6 min.", "r²SCAN single point, 5 runs (cell with vacuum): from 19 s (40 atoms, 9 k-points) to 90 s (72 atoms, 8 k-points) on 16 vCPUs (AMD EPYC), summing to 4.1 min.", "r²SCAN single point with band energies, 3 runs (cell with vacuum): from 74 s (40 atoms, 9 k-points, bands at 20 k-points) to 2.8 min (64 atoms, 8 k-points, bands at 18 k-points) on 16 vCPUs (AMD EPYC), summing to 6.4 min.", "r²SCAN single point with band energies (8 atoms, 75 k-points, bands at 1 k-point): 7 s on 4 vCPUs (AMD EPYC).", "HSE06 single point with band energies (8 atoms, 75 k-points, bands at 3 k-points): 22 s on 16 vCPUs (AMD EPYC).", "HSE06 single point, 3 runs (cell with vacuum): from 3.0 min (24 atoms, 4 k-points) to 48 min (48 atoms, 3 k-points) on 16 vCPUs (AMD EPYC), summing to 92 min.", "Together these used 30 vCPU-hours.", "These runs were for 3 cuts of its faces together."]}}